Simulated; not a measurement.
{"step": "SiHF3* → SiF3* + H*", "face": "HfSi(210)", "about": "Part of a network of reactions for the thermal atomic layer deposition of HfSi on itself. The slab was cut from the crystal at rev-vdW-DF2's lattice (a = 6.878, b = 3.778, c = 5.234 Å), and is 6.0 Å thick, with its lowest 42% of atoms held and Si outermost. In rev-vdW-DF2 it had the lowest surface energy of 39 endings of 9 low-index faces that aren't polar, each in its smallest cell, at chemical potentials midway between those of the film's equilibria with its two neighbouring solids. In rev-vdW-DF2's tests of this slab with Cl, CO and an adatom, a finer k-mesh than the energies' moved an energy of adsorption by up to 0.004 eV (0.2%), a wider cell (where the site was the same) by 0.009 eV (0.5%), and more held layers by 0.07 eV (4.1%), where the percentages are of those energies' mean size.", "method": "Plane-wave PAW DFT in our DFT code. rev-vdW-DF2 made the structures and vibrations, from starts that learned potentials proposed, and r²SCAN+rVV10, optB88-vdW and RPBE are single points on those structures. optB88-vdW is close kin to rev-vdW-DF2, so their agreement shows little, and RPBE has no dispersion, so it binds large fragments too weakly. A star marks what is adsorbed. Each fragment is alone in its cell on a clean face, where a film that grows is crowded and rough. Energies are electronic, with no zero-point energy unless they say so. The slab is Hf24Si24, with its lowest 20 atoms held, in a cell of 1.07 nm² by 22.5 Å, with a dipole correction. Its k-mesh is 2×2 shifted for structures and 3×3 for energies, which are extrapolated from a Gaussian smearing of 0.2 eV. Each energy had a search for lower electronic states. rev-vdW-DF2's also tested for a magnet, and the other methods have spin only where it found one. Wavenumbers are with the slab held still, so by the reduced mass the stretch of a bond to one of its atoms is too low, by up to about half where that atom is much the lighter. Reactants and products are each at their lowest found, and apart, from runs that aren't among those timed here. For a metal complex that any cycle doses, a whole silane, H2, O2, O3 and N2O, that is only among the forms in which it lands from the gas. Free molecules and solids were relaxed in rev-vdW-DF2 too, in cells and meshes of their own, and each method has one cutoff for them and the slab. Atoms count as bonded within 1.22 times the sum of their covalent radii plus 0.1 Å, and hollows of different stacking aren't told apart.", "search": "The learned potential PET-MAD began 18 scans and 40 guesses with the bonds half made, and refined the lowest, which it also tried at 24 other places. Another learned potential climbed from 32 copies of the lowest tops. DFT tried 4 of the lowest paths, and a lower one may exist. Moves between sites and conformers are taken to be faster than the step. One calculator jumped between all these structures, which is the likely cause of any warning on its trajectory's energy.", "known_errors": ["Against 15 barriers of small molecules on Ru, Rh, Ir and NiAl, derived from measurements (three are those of functionals that match molecular beams, one of them RPBE), the mean absolute error was 0.41 eV (46% of the mean size) in rev-vdW-DF2, 0.50 (55%) in r²SCAN+rVV10, 0.35 (39%) in optB88-vdW and 0.16 (18%) in RPBE. On average rev-vdW-DF2 put the 7 from the gas 0.56 eV (77%) too low, the 5 splittings on the surface 0.29 eV (31%) too low and the 3 recombinations 0.28 eV (22%) too high. In rev-vdW-DF2, 29 differences between them of over 0.2 eV (0.87 on average) were 58% off, and 86% had the right sign. So rev-vdW-DF2 missed our pass mark (0.2 eV and 25%, with differences under 50% off and 85% right in sign). RPBE met it. Trends between faces are barely tested. No measured case had a halogen, a precursor or a large ligand, or was on Mo or a silicide.", "A random 162 steps were searched again on PET-MAD alone, about three times as hard and from another seed. In rev-vdW-DF2 its top was over 0.1 eV lower (about 14% of a typical barrier) in 24, and that much higher in 11. Only 10 of the lower ones were converged saddles that lead to the products, and those were at most 0.5 eV lower.", "As a test of the program alone, VASP made r²SCAN+rVV10 single points on the same structures for 1099 steps of smaller fragments without spin. Its barriers differed from our DFT code's by a mean 0.004 eV (0.6% of their mean size), and by at most 0.03."], "outcome": "The top is a saddle that was converged on DFT's forces, with a negative curvature along its mode. DFT relaxations from its two sides gave the structures before and after it. Those could stop at 0.05 eV/Å, so either may be a shelf and no true minimum.", "top_above_the_reactants_eV": {"rev-vdW-DF2": 0.13, "r²SCAN+rVV10": 0.19, "optB88-vdW": 0.14, "RPBE": 0.14, "range": "0.06 eV, 40% of their mean size (0.06 eV without RPBE)"}, "top_above_the_free_molecule_eV": {"rev-vdW-DF2": -0.91, "r²SCAN+rVV10": -1.01, "optB88-vdW": -0.89, "RPBE": -0.18, "range": "0.83 eV, 111% of their mean size (0.12 eV without RPBE)", "signs": "agree"}, "reaction_energy_eV": {"rev-vdW-DF2": -0.05, "r²SCAN+rVV10": 0.07, "optB88-vdW": -0.06, "RPBE": 0.04, "range": "0.13 eV, of values near zero (0.13 eV without RPBE)", "signs": "differ"}, "rates": {"about": "By transition-state theory, at kT/h over the highest in free energy of the top and the two sides, with no tunnelling, diffusion or count of equivalent paths. Where two fragments meet, a constant is per site, and is to be multiplied by both coverages. The adsorbate's atoms vibrate harmonically on a rigid slab, with imaginary modes and those under 50 cm⁻¹ raised to that, which understates the entropy of what is loosely bound.", "°C": [200, 300, 400], "forward": {"rev-vdW-DF2_zero_point_change_to_the_top_eV": -0.09, "rev-vdW-DF2_prefactor_over_the_top_at_300_°C_per_s": "1.2e+13", "log10_rate_constant_per_s": {"rev-vdW-DF2": [12.6, 12.7, 12.8], "r²SCAN+rVV10": [11.9, 12.2, 12.4], "optB88-vdW": [12.4, 12.6, 12.7], "RPBE": [12.5, 12.6, 12.8], "range": [0.7, 0.5, 0.4], "range_without_RPBE": [0.7, 0.5, 0.4]}}, "backward": {"rev-vdW-DF2_zero_point_change_to_the_top_eV": -0.03, "rev-vdW-DF2_prefactor_over_the_top_at_300_°C_per_s": "8.2e+12", "log10_rate_constant_per_s": {"rev-vdW-DF2": [11.2, 11.6, 11.8], "r²SCAN+rVV10": [11.8, 12.1, 12.2], "optB88-vdW": [11.0, 11.3, 11.6], "RPBE": [12.1, 12.3, 12.4], "range": [1.1, 1.0, 0.8], "range_without_RPBE": [0.8, 0.8, 0.6]}}, "from_the_gas": {"about": "Of an ideal gas that is trapped at every collision, and then either leaves or takes this step, on 15 sites a nm².", "collisions_per_site_and_s_at_10_Pa": [8700.0, 7900.0, 7300.0], "log10_chance_per_collision": {"rev-vdW-DF2": [0.0, 0.0, 0.0], "r²SCAN+rVV10": [0.0, 0.0, 0.0], "optB88-vdW": [0.0, 0.0, 0.0], "RPBE": [-1.4, -1.7, -1.9], "range": [1.4, 1.7, 1.9], "range_without_RPBE": [0.0, 0.0, 0.0]}}}, "in_rev-vdW-DF2": {"apart": {"SiHF3*": "Si to 2 Hf; H to 1 Hf; F to 1 Hf", "SiF3*": "F to 1 Hf (×2); Si to 2 Hf", "H*": "H to 2 Hf"}, "along_the_path": {"before": {"eV_against_the_top_on_the_structures_mesh": -0.12, "parting_Si2–H3_Å": 1.64, "bonded": "Si to 2 Hf; H to 1 Hf; F to 1 Hf"}, "top": {"eV_against_the_top_on_the_structures_mesh": 0.0, "parting_Si2–H3_Å": 1.99, "bonded": "Si to 2 Hf; H to 1 Hf; F to 1 Hf"}, "after": {"eV_against_the_top_on_the_structures_mesh": -0.22, "parting_Si2–H3_Å": 2.84, "bonded": "Si to 2 Hf; H to 2 Hf; F to 1 Hf"}}, "at_the_top": {"bonds_to_the_slab_Å": {"Si2–Hf(s)": [2.65, 3.09], "H3–Hf(s)": [1.96], "F5–Hf(s)": [2.21]}, "own_bonds_Å": {"F1–Si2": 1.62, "Si2–F4": 1.61, "Si2–F5": 1.77}, "bader_charge_e": -0.97, "bader_charges_e": {"F1": -0.86, "Si2": 2.02, "H3": -0.42, "F4": -0.85, "F5": -0.85}, "work_function_eV": {"clean": 4.4, "with_it": 5.04}, "d_band_centre_of_the_bonded_atoms_when_clean_eV": 1.42, "largest_move_of_a_slab_atom_Å": 0.17, "wavenumbers_cm-1": "557i 49 96 106 160 173 244 270 316 421 502 560 792 841 1403", "structure_Å": "F1 0.00 0.00 2.51; Si2 1.21 -0.68 1.67; H3 2.18 0.85 0.87; F4 2.38 -0.79 2.77; F5 0.65 -2.36 1.82; Hf(s) 1.47 0.16 -0.82; Hf(s) 0.80 -3.05 -0.27"}}, "run_times": ["a search for a fragment's poses with the learned potential PET-MAD (53 atoms): 403 s on 16 vCPUs (AMD EPYC).", "a search for a step's saddles with the learned potential PET-MAD (53 atoms): 224 s on 16 vCPUs (AMD EPYC).", "rev-vdW-DF2 search for a saddle and its ends in our DFT code, with the learned potential PET-MAD choosing the steps, 2 runs (53 atoms): 335 to 1,202 s each on 16 vCPUs (Intel Xeon).", "rev-vdW-DF2 relaxation of a slab in our DFT code (48 atoms): 69 s on 16 vCPUs (Intel Xeon).", "rev-vdW-DF2 single point on a slab in our DFT code, with a search for lower electronic states, 3 runs (48 to 53 atoms): 25 to 892 s each on 16 vCPUs (Intel Xeon).", "r²SCAN+rVV10 single point on a slab in our DFT code, with a search for lower electronic states, 2 runs (48 to 53 atoms): 90 to 161 s each on 16 vCPUs (AMD EPYC).", "optB88-vdW single point on a slab in our DFT code, with a search for lower electronic states, 2 runs (48 to 53 atoms): 34 to 50 s each on 16 vCPUs (AMD EPYC).", "RPBE single point on a slab in our DFT code, with a search for lower electronic states, 2 runs (48 to 53 atoms): 24 to 44 s each on 16 vCPUs (AMD EPYC).", "searches for saddles and their ends with a learned potential, and not DFT (53 atoms): 21 s on one shared H100.", "rev-vdW-DF2 force constants of an adsorbate by finite differences in our DFT code (53 atoms): 411 s on 16 vCPUs (AMD EPYC)."]}